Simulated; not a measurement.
{"formula": "V2AuAl", "space_group": "I4/mmm", "property": "magnetic moments under pressure", "method": {"name": "r²SCAN, from cells of slightly less and more volume with the shape and atoms relaxed, at 0 K", "program": "dft", "known_error": "In our tests of r²SCAN on three strongly magnetic metals, the net moment's fall with pressure was within 12% of the measured one in two of them, but three times too small in YFe₂, and in 29 crystals whose d ln m/d ln V was 1 or more, another meta-GGA found no magnetic order in half, and typically differed by a factor of two in the rest."}, "notes": ["r²SCAN can give V, Cr or Mn moments that are too large, or that the real metal lacks, and may then make it far too soft. In one test, on ten metals in which a third or more of the atoms were of those elements and had at least 1 μB, three bulk moduli were 24 to 43% below the measured ones, and the rest within 18%.", "The values leave out spin–orbit coupling.", "The remaining notes are on the crystal's structure and ground state.", "r²SCAN can give a metal moments that are too large, or that the real one lacks, and can choose the wrong order.", "r²SCAN's large moments on V made several metals' volumes over 5% too large in our tests."], "values": {"log_moment_slope_with_log_volume": 2.08, "hydrostatic_bulk_modulus_GPa": 141}, "structure": {"cell": {"a": 3.728, "c": 8.557}, "sites": [["V", "4d", 0, 0.5, 0.25], ["Au", "2a", 0, 0, 0], ["Al", "2b", 0, 0, 0.5]], "relaxed_in": "r²SCAN", "starting_structure": "a calculated one from the Alexandria database"}, "ground_state": {"method": "r²SCAN", "program": "dft", "energy_above_hull_meV_per_atom": 0, "magnetic_order": "antiferromagnetic"}, "notes_on_the_results": {"notes": ["With 2% less and more volume (steps of 0.02 in ln V), and the shape and atoms relaxed, in the same magnetic order, the pressure changes by +2.96 and −2.69 GPa, which is a bulk modulus of 141 GPa. Each 1% of volume changes a by 0.36% and c by 0.27%.", "The integral of the spin density's size, which is 0.91 μB per atom, changes by −4.22% when squeezed and by +4.11% when stretched, so d ln m/d ln V is 2.08.", "The remaining notes are on the crystal's structure and ground state.", "The crystal's relaxation began in space group Immm with 4 atoms in the primitive cell, and ended within 0.03 Å of the higher symmetry of space group I4/mmm."]}, "run_times": {"this_property": ["r²SCAN relaxation in a fixed cell, 6 runs (4 atoms, 3,888 k-points, spin-polarised): from 23 s (1 step) to 34 s (2 steps) on 16 vCPUs (AMD EPYC), summing to 2.9 min."]}}